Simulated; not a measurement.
{"series": "On surfaces of HfF₄, HBr hands one Br to a metal atom, and leaves with one of the surface's halogen atoms", "what_changes": "the face or the site", "about": "These values are gathered from the members' own records, and the series may have further members that aren't given here. A pair of members is compared in the methods that have both. The methods disagree on it if two put it in opposite orders, each by more than any stated margin, and it's otherwise too close to tell if one is within that margin. Signs are counted likewise. A percentage is null where the mean size is within the margin. Agreement between methods doesn't show that they're right.", "quantities": [{"quantity": "the barrier from the lowest earlier minimum on the surface to the saddle, in eV", "methods_and_checks": ["A model of a step in thermal atomic layer etching. Materials and reagents are varied systematically, so this pair needn't be a known or workable etch. A star marks what is bound to the surface. Each gas is the one written molecule, though some would condense or form dimers, as those of Al and Ga do strongly. Plane-wave PAW DFT on slabs in the DFT code, with no zero-point terms. A learned potential proposed the structures, r²SCAN+rVV10 converged them, and any other method is a single point on those. This sort missed our check against the temperatures at which chlorosilanes begin to exchange Cl for F on fluoride powders, which tests only an order. Over 14 cases, the path's highest point over the free reagent in r²SCAN+rVV10 put 16 of 22 like pairs (73%) in the measured order, where the mark was 75% and chance gives 50%. No other reagent or sort of surface was tested. Si(CH₃)₄, which doesn't react, lay above SiCl₄ on 5 of the 5 fluorides that have both values, where the mark was 5 of 6. No single step's measured barrier was found. RPBE has no dispersion term, so can put a state that dispersion binds, as it does a large adsorbed molecule, far too high. The methods' agreement is therefore also counted without it. A search with twice the effort and another seed led DFT to a highest saddle or a product over 0.1 eV lower in 8 of 28 repeated cases (by up to 1.19 eV), and to another sort of outcome in 3. On bare oxides alone, it found a lower one in 4 of 7. "], "members": [{"member": "HfF₄(100)", "note": "F* + HBr → Br* + HF. H goes to a terminal F of the same Hf atom. In r²SCAN+rVV10 this path's own products lie 0.3 eV above the saddle. In r²SCAN+rVV10 another proposed path, which wasn't followed, has a saddle 0.2 eV lower. Its own record lists a doubt.", "r²SCAN+rVV10": 0.6, "HSE06-D3(BJ)": 0.59, "rev-vdW-DF2": 0.54, "RPBE": 0.32, "ωB97M-V": 0.68}, {"member": "amorphous HfF₄", "note": "F* + HBr → Br* + HF. H goes to a terminal F of the same Hf atom. In r²SCAN+rVV10 this path's own products lie 0.5 eV above the saddle. Its own record lists a doubt.", "r²SCAN+rVV10": 0.24, "HSE06-D3(BJ)": 0.25, "rev-vdW-DF2": 0.22, "RPBE": 0.18, "ωB97M-V": 0.36}], "agreement": {"margin": 0.03, "all methods but RPBE": {"on_each_member's_sign": {"agree": 2, "disagree": 0}, "on_each_pair's_order": {"agree": 1, "disagree": 0}}, "all methods": {"on_each_member's_sign": {"agree": 2, "disagree": 0}, "on_each_pair's_order": {"agree": 1, "disagree": 0}}, "HSE06-D3(BJ) against r²SCAN+rVV10": {"on_each_member's_sign": {"agree": 2, "disagree": 0}, "on_each_pair's_order": {"agree": 1, "disagree": 0}, "mean_difference": 0.0, "mean_absolute_difference_as_percent_of_the_mean_size": 2.4, "mean_absolute_difference_in_changes_between_members_as_percent_of_their_mean_size": 5.6}, "rev-vdW-DF2 against r²SCAN+rVV10": {"on_each_member's_sign": {"agree": 2, "disagree": 0}, "on_each_pair's_order": {"agree": 1, "disagree": 0}, "mean_difference": -0.04, "mean_absolute_difference_as_percent_of_the_mean_size": 9.5, "mean_absolute_difference_in_changes_between_members_as_percent_of_their_mean_size": 11.1}, "ωB97M-V against r²SCAN+rVV10": {"on_each_member's_sign": {"agree": 2, "disagree": 0}, "on_each_pair's_order": {"agree": 1, "disagree": 0}, "mean_difference": 0.1, "mean_absolute_difference_as_percent_of_the_mean_size": 23.8, "mean_absolute_difference_in_changes_between_members_as_percent_of_their_mean_size": 11.1}, "RPBE against r²SCAN+rVV10": {"on_each_member's_sign": {"agree": 2, "disagree": 0}, "on_each_pair's_order": {"agree": 1, "disagree": 0}, "mean_difference": -0.17, "mean_absolute_difference_as_percent_of_the_mean_size": 40.5, "mean_absolute_difference_in_changes_between_members_as_percent_of_their_mean_size": 61.1}}}, {"quantity": "the largest rise on the whole way from the reactants to the products, any desorption included, in eV", "methods_and_checks": ["A model of a step in thermal atomic layer etching. Materials and reagents are varied systematically, so this pair needn't be a known or workable etch. A star marks what is bound to the surface. Each gas is the one written molecule, though some would condense or form dimers, as those of Al and Ga do strongly. Plane-wave PAW DFT on slabs in the DFT code, with no zero-point terms. A learned potential proposed the structures, r²SCAN+rVV10 converged them, and any other method is a single point on those. This sort missed our check against the temperatures at which chlorosilanes begin to exchange Cl for F on fluoride powders, which tests only an order. Over 14 cases, the path's highest point over the free reagent in r²SCAN+rVV10 put 16 of 22 like pairs (73%) in the measured order, where the mark was 75% and chance gives 50%. No other reagent or sort of surface was tested. Si(CH₃)₄, which doesn't react, lay above SiCl₄ on 5 of the 5 fluorides that have both values, where the mark was 5 of 6. No single step's measured barrier was found. RPBE has no dispersion term, so can put a state that dispersion binds, as it does a large adsorbed molecule, far too high. The methods' agreement is therefore also counted without it. A search with twice the effort and another seed led DFT to a highest saddle or a product over 0.1 eV lower in 8 of 28 repeated cases (by up to 1.19 eV), and to another sort of outcome in 3. On bare oxides alone, it found a lower one in 4 of 7. "], "members": [{"member": "HfF₄(100)", "note": "F* + HBr → Br* + HF. H goes to a terminal F of the same Hf atom. In r²SCAN+rVV10 this path's own products lie 0.3 eV above the saddle. In r²SCAN+rVV10 another proposed path, which wasn't followed, has a saddle 0.2 eV lower. In r²SCAN+rVV10 it is the leaving molecule's desorption (with any later settling of the surface), after the exchange, from the most strongly bound state that a separate search found, into which no path was calculated. Along the path alone it's 0.94 eV. Its own record lists a doubt.", "r²SCAN+rVV10": 1.05, "HSE06-D3(BJ)": 0.85, "rev-vdW-DF2": 0.8, "RPBE": 0.53, "ωB97M-V": 0.92}, {"member": "amorphous HfF₄", "note": "F* + HBr → Br* + HF. H goes to a terminal F of the same Hf atom. In r²SCAN+rVV10 this path's own products lie 0.5 eV above the saddle. Its own record lists a doubt. ", "r²SCAN+rVV10": 0.7, "HSE06-D3(BJ)": 0.51, "rev-vdW-DF2": 0.58, "RPBE": 0.4, "ωB97M-V": 0.65}], "agreement": {"margin": 0.03, "all methods but RPBE": {"on_each_member's_sign": {"agree": 2, "disagree": 0}, "on_each_pair's_order": {"agree": 1, "disagree": 0}}, "all methods": {"on_each_member's_sign": {"agree": 2, "disagree": 0}, "on_each_pair's_order": {"agree": 1, "disagree": 0}}, "HSE06-D3(BJ) against r²SCAN+rVV10": {"on_each_member's_sign": {"agree": 2, "disagree": 0}, "on_each_pair's_order": {"agree": 1, "disagree": 0}, "mean_difference": -0.195, "mean_absolute_difference_as_percent_of_the_mean_size": 22.3, "mean_absolute_difference_in_changes_between_members_as_percent_of_their_mean_size": 2.9}, "rev-vdW-DF2 against r²SCAN+rVV10": {"on_each_member's_sign": {"agree": 2, "disagree": 0}, "on_each_pair's_order": {"agree": 1, "disagree": 0}, "mean_difference": -0.185, "mean_absolute_difference_as_percent_of_the_mean_size": 21.1, "mean_absolute_difference_in_changes_between_members_as_percent_of_their_mean_size": 37.1}, "ωB97M-V against r²SCAN+rVV10": {"on_each_member's_sign": {"agree": 2, "disagree": 0}, "on_each_pair's_order": {"agree": 1, "disagree": 0}, "mean_difference": -0.09, "mean_absolute_difference_as_percent_of_the_mean_size": 10.3, "mean_absolute_difference_in_changes_between_members_as_percent_of_their_mean_size": 22.9}, "RPBE against r²SCAN+rVV10": {"on_each_member's_sign": {"agree": 2, "disagree": 0}, "on_each_pair's_order": {"agree": 1, "disagree": 0}, "mean_difference": -0.41, "mean_absolute_difference_as_percent_of_the_mean_size": 46.9, "mean_absolute_difference_in_changes_between_members_as_percent_of_their_mean_size": 62.9}}}, {"quantity": "the saddle's energy from the gas, in eV", "methods_and_checks": ["A model of a step in thermal atomic layer etching. Materials and reagents are varied systematically, so this pair needn't be a known or workable etch. A star marks what is bound to the surface. Each gas is the one written molecule, though some would condense or form dimers, as those of Al and Ga do strongly. Plane-wave PAW DFT on slabs in the DFT code, with no zero-point terms. A learned potential proposed the structures, r²SCAN+rVV10 converged them, and any other method is a single point on those. This sort missed our check against the temperatures at which chlorosilanes begin to exchange Cl for F on fluoride powders, which tests only an order. Over 14 cases, the path's highest point over the free reagent in r²SCAN+rVV10 put 16 of 22 like pairs (73%) in the measured order, where the mark was 75% and chance gives 50%. No other reagent or sort of surface was tested. Si(CH₃)₄, which doesn't react, lay above SiCl₄ on 5 of the 5 fluorides that have both values, where the mark was 5 of 6. No single step's measured barrier was found. RPBE has no dispersion term, so can put a state that dispersion binds, as it does a large adsorbed molecule, far too high. The methods' agreement is therefore also counted without it. A search with twice the effort and another seed led DFT to a highest saddle or a product over 0.1 eV lower in 8 of 28 repeated cases (by up to 1.19 eV), and to another sort of outcome in 3. On bare oxides alone, it found a lower one in 4 of 7. "], "members": [{"member": "HfF₄(100)", "note": "F* + HBr → Br* + HF. H goes to a terminal F of the same Hf atom. In r²SCAN+rVV10 this path's own products lie 0.3 eV above the saddle. In r²SCAN+rVV10 another proposed path, which wasn't followed, has a saddle 0.2 eV lower. Its own record lists a doubt.", "r²SCAN+rVV10": -0.1, "HSE06-D3(BJ)": -0.01, "rev-vdW-DF2": 0.03, "RPBE": 0.53, "ωB97M-V": 0.04}, {"member": "amorphous HfF₄", "note": "F* + HBr → Br* + HF. H goes to a terminal F of the same Hf atom. In r²SCAN+rVV10 this path's own products lie 0.5 eV above the saddle. Its own record lists a doubt.", "r²SCAN+rVV10": -0.29, "HSE06-D3(BJ)": -0.21, "rev-vdW-DF2": -0.14, "RPBE": 0.4, "ωB97M-V": -0.13}], "agreement": {"margin": 0.03, "all methods but RPBE": {"on_each_member's_sign": {"agree": 1, "disagree": 1}, "on_each_pair's_order": {"agree": 1, "disagree": 0}}, "all methods": {"on_each_member's_sign": {"agree": 0, "disagree": 2}, "on_each_pair's_order": {"agree": 1, "disagree": 0}}, "HSE06-D3(BJ) against r²SCAN+rVV10": {"on_each_member's_sign": {"agree": 1, "disagree": 0, "too_close_to_tell": 1}, "on_each_pair's_order": {"agree": 1, "disagree": 0}, "mean_difference": 0.085, "mean_absolute_difference_as_percent_of_the_mean_size": 43.6, "mean_absolute_difference_in_changes_between_members_as_percent_of_their_mean_size": 5.3}, "rev-vdW-DF2 against r²SCAN+rVV10": {"on_each_member's_sign": {"agree": 1, "disagree": 0, "too_close_to_tell": 1}, "on_each_pair's_order": {"agree": 1, "disagree": 0}, "mean_difference": 0.14, "mean_absolute_difference_as_percent_of_the_mean_size": 71.8, "mean_absolute_difference_in_changes_between_members_as_percent_of_their_mean_size": 10.5}, "ωB97M-V against r²SCAN+rVV10": {"on_each_member's_sign": {"agree": 1, "disagree": 1}, "on_each_pair's_order": {"agree": 1, "disagree": 0}, "mean_difference": 0.15, "mean_absolute_difference_as_percent_of_the_mean_size": 76.9, "mean_absolute_difference_in_changes_between_members_as_percent_of_their_mean_size": 10.5}, "RPBE against r²SCAN+rVV10": {"on_each_member's_sign": {"agree": 0, "disagree": 2}, "on_each_pair's_order": {"agree": 1, "disagree": 0}, "mean_difference": 0.66, "mean_absolute_difference_as_percent_of_the_mean_size": 338.5, "mean_absolute_difference_in_changes_between_members_as_percent_of_their_mean_size": 31.6}}}, {"quantity": "the adsorption energy, in eV", "methods_and_checks": ["A model of a step in thermal atomic layer etching. Materials and reagents are varied systematically, so this pair needn't be a known or workable etch. A star marks what is bound to the surface. Each gas is the one written molecule, though some would condense or form dimers, as those of Al and Ga do strongly. Plane-wave PAW DFT on slabs in the DFT code, with no zero-point terms. A learned potential proposed the structures, r²SCAN+rVV10 converged them, and any other method is a single point on those. This sort missed our check against the temperatures at which chlorosilanes begin to exchange Cl for F on fluoride powders, which tests only an order. Over 14 cases, the path's highest point over the free reagent in r²SCAN+rVV10 put 16 of 22 like pairs (73%) in the measured order, where the mark was 75% and chance gives 50%. No other reagent or sort of surface was tested. Si(CH₃)₄, which doesn't react, lay above SiCl₄ on 5 of the 5 fluorides that have both values, where the mark was 5 of 6. No single step's measured barrier was found. RPBE has no dispersion term, so can put a state that dispersion binds, as it does a large adsorbed molecule, far too high. The methods' agreement is therefore also counted without it. A search with twice the effort and another seed led DFT to a highest saddle or a product over 0.1 eV lower in 8 of 28 repeated cases (by up to 1.19 eV), and to another sort of outcome in 3. On bare oxides alone, it found a lower one in 4 of 7. "], "members": [{"member": "HfF₄(100)", "note": "F* + HBr → Br* + HF. Its own record lists a doubt.", "r²SCAN+rVV10": -0.7, "HSE06-D3(BJ)": -0.6, "rev-vdW-DF2": -0.5, "RPBE": 0.21, "ωB97M-V": -0.64}, {"member": "amorphous HfF₄", "note": "F* + HBr → Br* + HF. Its own record lists a doubt.", "r²SCAN+rVV10": -0.53, "HSE06-D3(BJ)": -0.45, "rev-vdW-DF2": -0.36, "RPBE": 0.22, "ωB97M-V": -0.48}], "agreement": {"margin": 0.03, "all methods but RPBE": {"on_each_member's_sign": {"agree": 2, "disagree": 0}, "on_each_pair's_order": {"agree": 1, "disagree": 0}}, "all methods": {"on_each_member's_sign": {"agree": 0, "disagree": 2}, "on_each_pair's_order": {"agree": 0, "disagree": 0, "too_close_to_tell": 1}}, "HSE06-D3(BJ) against r²SCAN+rVV10": {"on_each_member's_sign": {"agree": 2, "disagree": 0}, "on_each_pair's_order": {"agree": 1, "disagree": 0}, "mean_difference": 0.09, "mean_absolute_difference_as_percent_of_the_mean_size": 14.6, "mean_absolute_difference_in_changes_between_members_as_percent_of_their_mean_size": 11.8}, "rev-vdW-DF2 against r²SCAN+rVV10": {"on_each_member's_sign": {"agree": 2, "disagree": 0}, "on_each_pair's_order": {"agree": 1, "disagree": 0}, "mean_difference": 0.185, "mean_absolute_difference_as_percent_of_the_mean_size": 30.1, "mean_absolute_difference_in_changes_between_members_as_percent_of_their_mean_size": 17.6}, "ωB97M-V against r²SCAN+rVV10": {"on_each_member's_sign": {"agree": 2, "disagree": 0}, "on_each_pair's_order": {"agree": 1, "disagree": 0}, "mean_difference": 0.055, "mean_absolute_difference_as_percent_of_the_mean_size": 8.9, "mean_absolute_difference_in_changes_between_members_as_percent_of_their_mean_size": 5.9}, "RPBE against r²SCAN+rVV10": {"on_each_member's_sign": {"agree": 0, "disagree": 2}, "on_each_pair's_order": {"agree": 0, "disagree": 0, "too_close_to_tell": 1}, "mean_difference": 0.83, "mean_absolute_difference_as_percent_of_the_mean_size": 135.0, "mean_absolute_difference_in_changes_between_members_as_percent_of_their_mean_size": 94.1}}}, {"quantity": "the reaction energy, in eV", "methods_and_checks": ["A model of a step in thermal atomic layer etching. Materials and reagents are varied systematically, so this pair needn't be a known or workable etch. A star marks what is bound to the surface. Each gas is the one written molecule, though some would condense or form dimers, as those of Al and Ga do strongly. Plane-wave PAW DFT on slabs in the DFT code, with no zero-point terms. A learned potential proposed the structures, r²SCAN+rVV10 converged them, and any other method is a single point on those. This sort missed our check against the temperatures at which chlorosilanes begin to exchange Cl for F on fluoride powders, which tests only an order. Over 14 cases, the path's highest point over the free reagent in r²SCAN+rVV10 put 16 of 22 like pairs (73%) in the measured order, where the mark was 75% and chance gives 50%. No other reagent or sort of surface was tested. Si(CH₃)₄, which doesn't react, lay above SiCl₄ on 5 of the 5 fluorides that have both values, where the mark was 5 of 6. No single step's measured barrier was found. RPBE has no dispersion term, so can put a state that dispersion binds, as it does a large adsorbed molecule, far too high. The methods' agreement is therefore also counted without it. A search with twice the effort and another seed led DFT to a highest saddle or a product over 0.1 eV lower in 8 of 28 repeated cases (by up to 1.19 eV), and to another sort of outcome in 3. On bare oxides alone, it found a lower one in 4 of 7. "], "members": [{"member": "HfF₄(100)", "note": "F* + HBr → Br* + HF. Its own record lists a doubt.", "r²SCAN+rVV10": 0.24, "HSE06-D3(BJ)": 0.12, "rev-vdW-DF2": 0.27, "RPBE": 0.41, "ωB97M-V": 0.23}, {"member": "amorphous HfF₄", "note": "F* + HBr → Br* + HF. Its own record lists a doubt.", "r²SCAN+rVV10": 0.17, "HSE06-D3(BJ)": 0.06, "rev-vdW-DF2": 0.22, "RPBE": 0.38, "ωB97M-V": 0.17}], "agreement": {"margin": 0.03, "all methods but RPBE": {"on_each_member's_sign": {"agree": 2, "disagree": 0}, "on_each_pair's_order": {"agree": 1, "disagree": 0}}, "all methods": {"on_each_member's_sign": {"agree": 2, "disagree": 0}, "on_each_pair's_order": {"agree": 0, "disagree": 0, "too_close_to_tell": 1}}, "HSE06-D3(BJ) against r²SCAN+rVV10": {"on_each_member's_sign": {"agree": 2, "disagree": 0}, "on_each_pair's_order": {"agree": 1, "disagree": 0}, "mean_difference": -0.115, "mean_absolute_difference_as_percent_of_the_mean_size": 56.1, "mean_absolute_difference_in_changes_between_members_as_percent_of_their_mean_size": 14.3}, "rev-vdW-DF2 against r²SCAN+rVV10": {"on_each_member's_sign": {"agree": 2, "disagree": 0}, "on_each_pair's_order": {"agree": 1, "disagree": 0}, "mean_difference": 0.04, "mean_absolute_difference_as_percent_of_the_mean_size": 19.5, "mean_absolute_difference_in_changes_between_members_as_percent_of_their_mean_size": 28.6}, "ωB97M-V against r²SCAN+rVV10": {"on_each_member's_sign": {"agree": 2, "disagree": 0}, "on_each_pair's_order": {"agree": 1, "disagree": 0}, "mean_difference": -0.005, "mean_absolute_difference_as_percent_of_the_mean_size": 2.4, "mean_absolute_difference_in_changes_between_members_as_percent_of_their_mean_size": 14.3}, "RPBE against r²SCAN+rVV10": {"on_each_member's_sign": {"agree": 2, "disagree": 0}, "on_each_pair's_order": {"agree": 0, "disagree": 0, "too_close_to_tell": 1}, "mean_difference": 0.19, "mean_absolute_difference_as_percent_of_the_mean_size": 92.7, "mean_absolute_difference_in_changes_between_members_as_percent_of_their_mean_size": 57.1}}}]}